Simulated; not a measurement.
{"subject": "Segregation of Mo in place of Ni to the coincidence interface of NiAl(110) with Ru(0001)", "series": ["Guests in place of Ni at the coincidence interface of NiAl(110) with Ru(0001), in which the guest changes", "Mo in place of Ni at the interfaces of NiAl (CsCl type), in which the other material or the faces that meet changes"], "method": "Plane-wave PAW r²SCAN, at a cutoff of 480 eV, with no spin–orbit coupling, zero-point energy or entropy. The periodic cell has 172 sites and one guest for every 0.93 nm² of the interface, 8.1 Å from its images. Its size is fixed, and its second interface, whose atoms are held, is 14.3 Å away across the NiAl. The learned potential PET-MAD proposed forms at the interface from 72 starts. r²SCAN relaxed 7 of those forms, mostly the likeliest to be lowest. The perfect crystal, in a cell of 128 sites, was searched likewise. Throughout, the perfect crystal included, the guest replaces one Ni atom. It may prefer another sort of site, which isn't compared here. A guest beside a vacancy wasn't tried, and a large one may lie lower there. Nor was it tried on the sites of the Ru or inside that, where it may lie lower. Relaxations ran to 0.015 eV/Å, looser than the program's default, on 4 k-points with a Gaussian smearing of 0.25 eV. Each energy is a single point on 25 k-points, at a smearing of 0.15 eV, with a search for lower electronic states, extrapolated to no smearing. In those the program solves a few k-points and interpolates to the rest, which isn't its default, and the search's trials take a coarser mesh. The other cells' meshes are about as dense. The other methods are such single points on r²SCAN's lowest structures, scaled to their own volume of NiAl: PBEsol (360 eV, lengths × 0.9993) and RPBE (360 eV, lengths × 1.0186). Neighbours are an element's atoms up to 1.25 times as far as its nearest. A segregation energy is a form's energy less that of the guest's lowest form in the perfect crystal, so a negative one means that the interface binds it. The perfect crystal's lowest form was also relaxed in r²SCAN in a cell of 432 sites. That changes its lowest energy by -0.12 eV in r²SCAN, and the segregation energies count from there. PBEsol and RPBE take r²SCAN's change. Whether the guest would dissolve or precipitate isn't tested.", "known_errors": "In our tests on 6 cases at interfaces, twice the area moved the lowest segregation energy by 0.04 eV on average (8% of the mean size, and at most 0.11 eV), and the change in the work of separation by 0.07 eV on average (8% of the mean size, and at most 0.18 eV). Harder searches on other potentials found a form over 0.05 eV lower, in the bulk or at the interface, in none of 20 random cases, and on the faces in 4 of 20. None of those tests had a compound wire or SiO2. ", "lab_check": "Too few measurements could be compared to pass or fail our segregation energies at interfaces. Against the only one, a loosely measured enthalpy at Al's interface with Al₂O₃, r²SCAN bound the guest too weakly, by 57% of the measured size.", "clean_interface": {"method": "r²SCAN", "surface_cells_of_wire_and_partner": [8, 15], "angle_between_their_shortest_lattice_vectors_deg": 30.0, "wire_strain_percent": 0, "partner_principal_strains_percent": [-0.2, -2.2], "wire_thickness_A": 14.3, "partner_thickness_A": 8.7, "wire_atoms_in_a_full_layer": 16, "wire_atoms_added_at_the_interface": 0, "wires_outer_layers": [{"atoms": 16, "spacing_from_the_partners_first_layer_A": 2.24}], "pairs_across_the_interface": {"Al-Ru": {"shortest_A": 2.43, "within_3.2_A": {"pairs_per_nm2": 25.9, "mean_A": 2.75}}, "Ni-Ru": {"shortest_A": 2.44, "within_3.24_A": {"pairs_per_nm2": 24.8, "mean_A": 2.77}}}, "work_of_separation_J_m2": 3.7, "work_of_parting_one_layer_within_the_wire_J_m2": 3.58, "found_by": "learned potentials' searches over translations and the number of the wire's formula units, with the lowest forms relaxed in r²SCAN. The orientation and termination were chosen, and the interface was kept sharp."}, "in_the_perfect_crystal": [{"form": "in place of Ni", "r²SCAN": {"site_without_the_guest": {"neighbours": "8 Al at a mean 2.48 Å and 6 Ni at a mean 2.86 Å", "Voronoi_volume_A3": 11.7}, "guest_to_neighbours_A": {"Al": [2.54, 2.55, 2.55, 2.55, 2.55, 2.55, 2.55, 2.55], "Ni": [2.9, 2.9, 2.9, 2.9, 2.9, 2.9]}, "guest_Voronoi_volume_A3": 12.6, "largest_move_of_the_host_A": 0.07, "guest_Bader_charge_e": -2.76, "guest_Hirshfeld_moment_muB": 0.0}, "PBEsol": {"guest_Hirshfeld_moment_muB": 0.0}, "RPBE": {"guest_Hirshfeld_moment_muB": 0.0}}], "at_the_interface": [{"form": "in place of Ni, 1.2 Å from the plane (the roomiest site)", "such_places_per_nm2": 1.08, "r²SCAN": {"site_without_the_guest": {"neighbours": "6 Al at a mean 2.51 Å, 3 Ru at a mean 2.85 Å and 3 Ni at a mean 2.69 Å", "Voronoi_volume_A3": 12.5}, "guest_to_neighbours_A": {"Ru": [2.35], "Ni": [2.56, 2.93, 2.93, 3.03], "Al": [2.62, 2.67, 2.67, 2.68, 2.68, 2.69]}, "guest_Voronoi_volume_A3": 13.8, "largest_move_of_the_host_A": 0.19, "guest_Bader_charge_e": -0.65, "guest_Hirshfeld_moment_muB": 0.0, "segregation_energy_eV": -0.71}, "PBEsol": {"guest_Hirshfeld_moment_muB": 0.0}, "RPBE": {"guest_Hirshfeld_moment_muB": 0.0}}, {"form": "in place of Ni, 1.3 Å from the plane", "such_places_per_nm2": 1.08, "r²SCAN": {"site_without_the_guest": {"neighbours": "6 Al at a mean 2.48 Å, 1 Ru at a mean 2.45 Å and 4 Ni at a mean 2.71 Å", "Voronoi_volume_A3": 12.2}, "guest_off_that_site_A": 0.42, "guest_to_neighbours_A": {"Ru": [2.32], "Ni": [2.63, 2.9, 2.97, 2.97], "Al": [2.65, 2.67, 2.67, 2.69, 2.69, 2.7]}, "guest_Voronoi_volume_A3": 14.2, "largest_move_of_the_host_A": 0.25, "guest_Bader_charge_e": -0.53, "guest_Hirshfeld_moment_muB": 0.0, "segregation_energy_eV": -0.63}}, {"form": "in place of Ni, 1.2 Å from the plane", "such_places_per_nm2": 1.08, "r²SCAN": {"site_without_the_guest": {"neighbours": "6 Al at a mean 2.50 Å, 1 Ru at a mean 2.44 Å and 4 Ni at a mean 2.76 Å", "Voronoi_volume_A3": 12.4}, "guest_to_neighbours_A": {"Ru": [2.33], "Ni": [2.55, 2.91, 2.94, 3.05], "Al": [2.6, 2.65, 2.67, 2.67, 2.69, 2.69]}, "guest_Voronoi_volume_A3": 13.7, "largest_move_of_the_host_A": 0.18, "guest_Bader_charge_e": -0.67, "guest_Hirshfeld_moment_muB": 0.0, "segregation_energy_eV": -0.59}}, {"form": "in place of Ni, 1.1 Å from the plane", "such_places_per_nm2": 1.08, "r²SCAN": {"site_without_the_guest": {"neighbours": "6 Al at a mean 2.51 Å, 3 Ni at a mean 2.71 Å and 3 Ru at a mean 2.70 Å", "Voronoi_volume_A3": 12.3}, "guest_to_neighbours_A": {"Ru": [2.37, 2.77, 2.78], "Ni": [2.56, 2.91, 2.91, 3.12], "Al": [2.62, 2.65, 2.65, 2.67, 2.67, 2.7]}, "guest_Voronoi_volume_A3": 13.4, "largest_move_of_the_host_A": 0.24, "guest_Bader_charge_e": -0.72, "guest_Hirshfeld_moment_muB": 0.0, "segregation_energy_eV": -0.55}}, {"form": "in place of Ni, 1.1 Å from the plane", "such_places_per_nm2": 1.08, "r²SCAN": {"site_without_the_guest": {"neighbours": "6 Al at a mean 2.50 Å, 3 Ni at a mean 2.73 Å and 3 Ru at a mean 2.67 Å", "Voronoi_volume_A3": 12.2}, "guest_to_neighbours_A": {"Ru": [2.38, 2.78, 2.78], "Ni": [2.59, 2.89, 2.89, 3.09], "Al": [2.61, 2.64, 2.64, 2.66, 2.67, 2.67]}, "guest_Voronoi_volume_A3": 13.3, "largest_move_of_the_host_A": 0.32, "guest_Bader_charge_e": -0.81, "guest_Hirshfeld_moment_muB": 0.0, "segregation_energy_eV": -0.48}}, {"form": "in place of Ni, 1.1 Å from the plane", "such_places_per_nm2": 1.08, "r²SCAN": {"site_without_the_guest": {"neighbours": "6 Al at a mean 2.47 Å, 3 Ru at a mean 2.69 Å and 3 Ni at a mean 2.79 Å", "Voronoi_volume_A3": 12.2}, "guest_to_neighbours_A": {"Al": [2.56, 2.56, 2.6, 2.6, 2.65, 2.71], "Ru": [2.6, 2.61, 2.63], "Ni": [2.8, 2.96, 2.96, 3.1]}, "guest_Voronoi_volume_A3": 13.4, "largest_move_of_the_host_A": 0.23, "guest_Bader_charge_e": -1.1, "guest_Hirshfeld_moment_muB": 0.0, "segregation_energy_eV": -0.15}}, {"form": "in place of Ni, 3.1 Å from the plane (the tightest site)", "such_places_per_nm2": 2.16, "r²SCAN": {"site_without_the_guest": {"neighbours": "8 Al at a mean 2.49 Å and 6 Ni at a mean 2.86 Å", "Voronoi_volume_A3": 11.8}, "guest_to_neighbours_A": {"Al": [2.53, 2.53, 2.55, 2.55, 2.56, 2.57, 2.58, 2.58], "Ni": [2.88, 2.88, 2.9, 2.9, 2.92, 2.92]}, "guest_Voronoi_volume_A3": 12.7, "largest_move_of_the_host_A": 0.09, "guest_Bader_charge_e": -2.72, "guest_Hirshfeld_moment_muB": 0.0, "segregation_energy_eV": -0.05}}], "lowest_form": {"segregation_energy_eV": {"r²SCAN": -0.71, "PBEsol": -0.69, "RPBE": -0.59}, "agreement": "The methods agree on the sign. In r²SCAN, PBEsol and RPBE the interface binds the guest. They span 0.12 eV, or 17% of the largest."}, "cohesion": {"method": "The cell is parted between its two materials by 13 Å of vacuum, with a dipole correction, and relaxed. The change in the work of separation is the guest's energy on the faces less that in its lowest form at the interface (Rice and Wang's measure), so a positive one strengthens it and a negative one embrittles it. This is ideal brittle parting, with no plasticity, and it matters only as far as the guest gathers there. r²SCAN relaxed 3 of the potential's forms on the faces. The two materials stay joined at the cell's second interface.", "lab_check": "This sort missed its lab check, of the sign of a guest's effect on adhesion. With the guest in the lowest form that counted on either face, r²SCAN (in some cases r²SCAN+rVV10) had the right sign in 12 of 13 cases where it lowers a measured adhesion, and in 6 of 11 where it raises one (3 of 11 before we found values on oxides' faces unsound, and stopped counting them). With the guest kept on the wire's face those were 9 of 13 and 9 of 11. Most of the measurements are loose, and a bare face can be far more reactive than a real one.", "doubts": ["Some of these results are doubtful; see the notes after them."], "with_the_guest_on_the_face_of_the_wire": {"form": "in place of Ni, in the outermost plane of the face of NiAl", "r²SCAN": {"site_without_the_guest": {"neighbours": "6 Al at a mean 2.46 Å and 4 Ni at a mean 2.83 Å"}, "guest_to_neighbours_A": {"Al": [2.59, 2.59, 2.59, 2.59, 2.61, 2.61], "Ni": [2.92, 2.92, 2.98, 2.98]}, "largest_move_of_the_host_A": 0.11, "guest_Bader_charge_e": -1.66, "guest_Hirshfeld_moment_muB": 0.82, "change_in_work_function_eV": -0.07, "segregation_energy_eV": -0.12}, "PBEsol": {"guest_Hirshfeld_moment_muB": 0.0}, "RPBE": {"guest_Hirshfeld_moment_muB": 0.0}, "change_in_work_of_separation_eV_per_guest": {"r²SCAN": 0.59, "PBEsol": 0.67, "RPBE": 0.62}, "at_this_coverage": {"r²SCAN": {"J_m2": 0.1, "percent_of_the_clean_work": 2.8}}, "agreement": "The methods agree on the sign. In r²SCAN, PBEsol and RPBE it raises the work of separation of the interface. They span 0.08 eV, or 12% of the largest."}, "with_the_guest_on_the_face_of_the_other_material": {"form": "1.7 Å beyond the outermost plane of the face of Ru, with one Ni site left empty on the other face", "r²SCAN": {"site_without_the_guest": {"neighbours": "6 Al at a mean 2.46 Å and 4 Ni at a mean 2.83 Å"}, "guest_to_neighbours_A": {"Ru": [2.32, 2.33, 2.34]}, "largest_move_of_the_host_A": 0.14, "guest_Bader_charge_e": 0.51, "guest_Hirshfeld_moment_muB": 0.0, "change_in_work_function_eV": -0.72, "segregation_energy_eV": 0.36}, "PBEsol": {"guest_Hirshfeld_moment_muB": 0.0}, "RPBE": {"guest_Hirshfeld_moment_muB": 0.0}, "change_in_work_of_separation_eV_per_guest": {"r²SCAN": 1.07, "PBEsol": 1.15, "RPBE": 1.09}, "at_this_coverage": {"r²SCAN": {"J_m2": 0.18, "percent_of_the_clean_work": 5.0}}, "agreement": "The methods agree on the sign. In r²SCAN, PBEsol and RPBE it raises the work of this parting, which isn't the easiest. They span 0.08 eV, or 7% of the largest."}, "notes_on_the_results": {"doubts": ["The clean NiAl parts more easily within itself, so this isn't where the joint would break, and its own atoms may also gain by staying on the other face."]}}, "structure": {"about": "The lowest form at the interface, relaxed in r²SCAN, in Å, from the guest outwards. The interface is normal to z.", "cell": [[0.0, 8.099, 0.0], [-11.454, -4.05, 0.0], [-1.27, 0.0, 22.998]], "atoms": "Mo 0.00 0.00 0.00; Ru -0.77 0.02 2.22; Ni 2.56 0.01 -0.14; Al 1.33 0.00 -2.25; Al -1.70 -2.05 -0.14; Al -1.70 2.06 -0.14; Al -1.56 0.00 -2.18; Al 1.36 -2.31 -0.09; Al 1.35 2.32 -0.09; Ni -0.11 -2.03 -2.10; Ni -0.11 2.04 -2.10; Ru 1.60 -1.27 2.13; Ru 1.60 1.30 2.13; Ni -3.02 0.01 -0.18; Ru -0.67 -2.66 2.10; Ru -0.67 2.69 2.10; Ru -3.00 -1.33 2.10; Ru -3.00 1.35 2.10; Ni 2.75 -2.03 -2.14; Ni 2.75 2.04 -2.14; Ni -0.35 -4.04 -0.13; Ni -0.12 0.00 -4.23; Ni -3.03 -2.02 -2.21; Ni -3.03 2.03 -2.21; Ru 3.92 0.01 2.02; Ru 0.04 -1.34 4.24; Ru 0.04 1.36 4.24; Al 4.23 -1.84 -0.12; Al 4.22 1.86 -0.12; Al 4.16 0.01 -2.16; Ru 1.54 4.06 1.99; Al 1.33 4.06 -2.15; Al -4.42 -1.95 -0.11; Al 1.31 -2.02 -4.19; Al -4.42 1.96 -0.11; Al 1.31 2.03 -4.19; Ru -2.30 0.01 4.27; Ru 2.34 0.01 4.25; Al -1.57 -4.05 -2.23; Al -1.54 -2.02 -4.20; Al -1.54 2.03 -4.19; Al -4.44 0.00 -2.20; Ni 2.75 0.00 -4.22; Ni 3.06 4.06 -0.14; Ni -3.08 -4.05 -0.40; Ni -2.98 0.01 -4.18; Ru 3.83 2.79 2.12; Ru -2.98 -4.03 2.08; Ru -2.25 -2.70 4.20; Ru -2.25 2.72 4.20; Ru 2.31 -2.70 4.21; Ru 2.31 2.72 4.21; Ru -5.23 0.01 2.08; Ni -0.11 -4.04 -4.17; Ru 0.02 4.06 4.22; Al 4.17 4.05 -2.25; Al 4.16 -2.02 -4.21; Al 4.16 2.03 -4.21; Ni 5.59 -2.01 -2.18; Ni 5.59 2.02 -2.18; Ru -5.33 -2.72 2.11; Ru -4.55 -1.35 4.21; Ru -4.55 1.37 4.22; Al 1.32 0.01 -6.24; Ru -0.76 0.01 6.33; Ru 4.60 -1.35 4.21; Ru 4.60 1.37 4.21; Al -1.55 0.01 -6.23; Al -4.47 -4.05 -2.27; Al -4.43 -2.02 -4.23; Al -4.43 2.03 -4.23; Ni 2.74 4.06 -4.22; Ni -0.11 -2.01 -6.22; Ni -0.11 2.03 -6.22; Ni -3.00 -4.05 -4.24; Ru 1.57 -1.34 6.37; Ru 1.57 1.35 6.37; Ni 5.54 4.05 -0.28; Ru 3.83 5.34 2.12; Ru -0.73 -2.70 6.36; Ru -0.73 2.71 6.36; Ni -5.71 -4.04 -0.16; Ni 5.58 0.01 -4.23; Ni 2.74 -2.02 -6.24; Ni 2.74 2.03 -6.24; Ru -3.02 -1.36 6.35; Ru -3.02 1.37 6.35; Ni -2.97 -2.03 -6.23; Ni -2.97 2.04 -6.23; Ru -4.54 -4.04 4.18; Ru 3.87 0.01 6.32; Ru 4.64 4.06 4.21; Al 4.17 0.01 -6.25; Al 1.31 4.06 -6.22; Al -1.53 -4.04 -6.22; Al -4.40 0.01 -6.24; Ru 1.55 4.06 6.30; Ru -5.33 -5.35 2.11; Ru 3.84 2.72 6.35; Ni 5.60 4.05 -4.23; Ru -3.04 -4.04 6.36; Ni -0.12 0.01 -8.25; Ru -5.31 0.01 6.35; Al 4.17 4.06 -6.24; Ru 0.01 -1.26 8.44; Ru 0.01 1.28 8.44; Al 1.32 -2.02 -8.26; Al 1.32 2.03 -8.26; Ni 5.60 -2.02 -6.25; Ni 5.60 2.04 -6.25; Al -1.53 -2.01 -8.26; Al -1.53 2.03 -8.26; Al -4.42 -4.04 -6.25; Ru -5.32 -2.70 6.34; Ni 2.75 0.01 -8.26; Ni -2.96 0.01 -8.27; Ru 2.36 0.01 8.49; Ru -2.35 0.01 8.52; Ru 2.26 -2.72 8.43; Ru 2.26 2.73 8.43; Ru -2.25 -2.76 8.44; Ru -2.25 2.77 8.44; Ru 3.84 5.40 6.35; Ni -0.09 -4.04 -8.24; Al 4.17 -2.01 -8.27; Ru 0.02 4.06 8.57; Al 4.17 2.03 -8.27; Al -4.40 -2.02 -8.26; Al -4.40 2.03 -8.26; Ni 2.73 4.06 -8.25; Ni -2.97 -4.04 -8.24; Ru -4.55 -1.33 8.45; Ru -4.55 1.34 8.45; Ru 4.57 -1.35 8.45; Ru 4.57 1.36 8.45; Ru -5.32 -5.39 6.34; Ni 5.60 0.01 -8.29; Al 1.32 0.01 -10.23; Al -1.52 0.01 -10.31; Ru 4.60 4.06 8.44; Ru -4.63 -4.04 8.46; Ni -0.10 -2.02 -10.32; Ni -0.10 2.04 -10.32; Ni 5.61 4.06 -8.24; Ni -1.18 0.01 10.72; Ni 1.27 0.01 10.72; Ni 2.75 -2.03 -10.32; Ni 2.75 2.04 -10.32; Ni -2.96 -2.00 -10.29; Ni -2.96 2.01 -10.29; Al 0.07 -2.24 10.66; Al 0.07 2.26 10.66; Al -1.52 -4.04 -10.21; Al 4.16 0.01 -10.33; Al -4.40 0.01 -10.25; Al 1.33 4.06 -10.31; Al -2.84 -1.86 10.66; Al -2.84 1.88 10.66; Al 2.97 -1.88 10.65; Al 2.97 1.90 10.65; Ni -1.61 -4.04 10.69; Ni 1.74 4.06 10.67; Ni -4.35 0.01 10.70; Ni 4.47 0.01 10.70; Al 4.18 4.06 -10.23; Al -4.39 -4.04 -10.27; Ni 5.62 -1.99 -10.29; Ni 5.62 2.01 -10.29; Al -5.66 -2.04 10.65; Al -5.66 2.05 10.65; Ni -4.15 -4.04 10.86; Ni 4.33 4.06 10.88"}, "run_times": ["relaxations with the learned potential PET-MAD, which propose the guest's sites, 3 runs (128 to 172 atoms): 62 to 314 s each on 16 vCPUs (AMD EPYC, Intel Xeon).", "r²SCAN relaxation, 12 runs (128 to 172 atoms): 86 to 483 s each on 8 vCPUs (AMD EPYC, Intel Xeon).", "r²SCAN single point, with a search for lower electronic states, in the DFT code, 3 runs (128 to 172 atoms): 30 to 83 s each on one H200.", "r²SCAN single point, with a search for lower electronic states, in the DFT code, 7 runs (128 to 432 atoms): 40 to 182 s each on one H100.", "PBEsol stresses of the perfect crystal, for its lattice, in the DFT code (2 atoms): 5 s on 16 vCPUs (AMD EPYC).", "PBEsol single point, with a search for lower electronic states, in the DFT code, 2 runs (128 to 172 atoms): 20 to 24 s each on one H200.", "PBEsol single point, with a search for lower electronic states, in the DFT code, 2 runs (128 to 172 atoms): 56 to 765 s each on 16 vCPUs (AMD EPYC).", "RPBE stresses of the perfect crystal, for its lattice, in the DFT code (2 atoms): 7 s on 16 vCPUs (AMD EPYC).", "RPBE single point, with a search for lower electronic states, in the DFT code, 2 runs (128 to 172 atoms): 24 to 25 s each on one H200.", "RPBE single point, with a search for lower electronic states, in the DFT code, 2 runs (128 to 172 atoms): 88 to 796 s each on 16 vCPUs (AMD EPYC).", "r²SCAN single point, with a search for lower electronic states, in the DFT code, 8 runs (172 atoms): 935 to 2,184 s each on 16 vCPUs (AMD EPYC, AMD EPYC 9755, Intel Xeon).", "PBEsol single point, with a search for lower electronic states, in the DFT code, 3 runs (172 atoms): 31 to 44 s each on one H100.", "RPBE single point, with a search for lower electronic states, in the DFT code, 3 runs (172 atoms): 35 to 46 s each on one H100.", "r²SCAN relaxation (172 atoms): 15 s on one H200.", "r²SCAN relaxation, 3 runs (172 atoms): 250 to 308 s each on 16 vCPUs (AMD EPYC).", "r²SCAN relaxation, 3 runs (172 to 432 atoms): 15 to 38 s each on one H100."]}